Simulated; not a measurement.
{"formula": "Cs3LiNp3S8", "space_group": "R-3m", "property": "Bader charges", "method": {"name": "r²SCAN+rVV10, with Bader's analysis of the density", "program": "our DFT code", "known_error": "In our tests on over 100 crystals, our DFT code's and VASP's mean charges of an element differed by 0.01 e in the median, and by about 0.3 e at most, in perchlorates, where our DFT code's match a calculation with all the electrons."}, "notes": ["A Bader charge is not an oxidation state: in a salt it's usually smaller, and in an alloy it also counts how the atoms share the space.", "Our own script averages the atoms' charges, and gives any maximum of the density on a bond between two like atoms of a non-metal or metalloid to those atoms.", "The values leave out spin–orbit coupling.", "The remaining notes are on the crystal's structure and ground state.", "A partly filled 5f shell has several states in r²SCAN, and a calculation can end in one that is up to 0.1 eV per atom above the lowest, with another gap and another ranking of the magnetic orders.", "The ground state's moments on neptunium are the spins alone, without the orbital moments that spin–orbit coupling brings. The real moments on neptunium, and their order, may be quite different, or they may vanish.", "r²SCAN puts the filled 5f levels of neptunium too high and the empty ones too low, so the real gap may be much wider than r²SCAN's.", "r²SCAN+rVV10 can choose the wrong magnetic order, or give one to a crystal that really has none."], "structure": {"cell": {"a": 8.057, "c": 24.097}, "sites": [["Cs", "9d", 0.5, 0, 0.5], ["Li", "3a", 0, 0, 0], ["Np", "9e", 0.5, 0, 0], ["S", "6c", 0, 0, 0.2715], ["S", "18h", 0.1603, 0.8397, 0.6082]], "relaxed_in": "r²SCAN+rVV10", "starting_structure": "a calculated one from the Alexandria database"}, "values": {"mean_charges_e": {"Cs": 0.81, "Li": 0.91, "Np": 2.05, "S": -1.18}, "mean_basin_volumes_Å3": {"Cs": 36.9, "Li": 4.2, "Np": 19.3, "S": 33.1}}, "ground_state": {"method": "r²SCAN+rVV10", "program": "our DFT code", "energy_above_hull_meV_per_atom": 37, "magnetic_order": "antiferromagnetic", "kind_of_order_is_decided_in_this_method": false}, "notes_on_the_results": {"notes": ["The basins leave out 3% of the cell, where the density is under 0.001 electrons per bohr³."]}, "run_times": {"this_property": ["Our DFT code, r²SCAN+rVV10 single point with Bader charges (30 atoms, 48 k-points, spin-polarised): 13 min on 16 vCPUs (Intel Xeon)."]}}